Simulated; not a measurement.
{"formula": "RbLa2CuS4", "space_group": "Cmcm", "property": "effective masses", "method": {"name": "r²SCAN+rVV10 without spin–orbit coupling or phonons, as the bare bands' conductivity masses, averaged over each edge's carriers at 300 K", "program": "The DFT code and BoltzTraP2 26.3.1", "known_error": "We have no test on bands as narrow as its holes', whose masses depend strongly on the functional, and whose real carriers often hop as small polarons, while in our tests the electrons' masses of 12 semiconductors were 8% off HSE06's."}, "notes": ["A carrier's mass is the harmonic mean over directions.", "The distance to the next band is the least at one k-point, among the states within 0.1 eV of the edge.", "Coordinates of k are in the reciprocal axes of the conventional cell.", "The remaining notes are on the crystal's structure and ground state.", "r²SCAN+rVV10 puts Cu's and Ag's filled d levels too high, so such a compound's gap is typically 0.6 to 1.1 eV too narrow, and can close."], "caution": "Some of these results are doubtful; see the notes after them.", "structure": {"cell": {"a": 4.146, "b": 14.274, "c": 14.105}, "sites": [["Rb", "4c", 0, 0.1042, 0.25], ["La", "8f", 0, 0.3654, 0.0604], ["Cu", "4c", 0, 0.8337, 0.25], ["S", "4a", 0, 0, 0], ["S", "4c", 0, 0.4225, 0.25], ["S", "8f", 0, 0.2607, 0.6154]], "relaxed_in": "r²SCAN+rVV10", "starting_structure": "a calculated one, made by putting other elements into a structure from the Materials Project or the Crystallography Open Database and relaxing it with the learned potential PET-OMat"}, "values": {"electron_mass_mₑ": 0.79, "electron_masses_by_direction_mₑ": {"along a": 0.43, "along b": 0.96, "along c": 2.4}, "electron_density_of_states_mass_mₑ": 0.97, "effective_density_of_conduction_states_at_300_K_per_cm3": 2.4e+19, "conduction_bottom_at": "zone-boundary point k = (0, 1, 0)", "distance_to_the_next_conduction_band_eV": 0.0, "hole_mass_mₑ": 3.1, "hole_masses_by_direction_mₑ": {"along a": 1.3, "along c": 5.5, "along b": 24}, "hole_density_of_states_mass_mₑ": 5.5, "effective_density_of_valence_states_at_300_K_per_cm3": 3.3e+20, "valence_top_at": "Γ", "distance_to_the_next_valence_band_eV": 0.0}, "ground_state": {"method": "r²SCAN+rVV10", "program": "dft", "energy_above_hull_meV_per_atom": 0, "magnetic_order": "none"}, "notes_on_the_results": {"notes": ["HSE06 puts the valence top at zone-boundary point k = (0, 1, 0.5), so the holes' masses may differ from these."]}, "run_times": {"this_property": ["r²SCAN+rVV10 single point with band energies, 6 runs (16 atoms, 24 k-points): from 8 s (bands at 19 k-points) to 58 s (bands at 170 k-points) on 16 vCPUs (Intel Xeon), summing to 2.9 min.", "BoltzTraP2, band interpolation and Boltzmann transport (16 atoms, 7 bands, 433 irreducible k-points): 14 s on 4 vCPUs (AMD EPYC).", "Together these used 47 vCPU-minutes."]}}